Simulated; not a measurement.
{"formula": "FeRh", "space_group": "Pm-3m", "property": "dilute substitutional solute", "of": {"solute": "Al"}, "method": {"name": "r²SCAN supercell, relaxed in a fixed cell and corrected for its strain", "program": "dft", "known_error": "In pure non-magnetic metals, plain r²SCAN missed 22 measured heats of solution by 0.13 eV on average and up to 0.5, 32 changes of volume by 0.6 Å³ and up to 3.8, with transition metals' the worst, and 18 bindings with a vacancy by 0.07 eV and up to 0.2, and all three heats at saturation were 0.3 to 0.7 eV too high; no compound was checked; no magnet was checked in this functional."}, "notes": ["One atom of Al took the place of one of Fe or Rh in a ferromagnetic supercell of 64 atoms that repeats every 10.4 Å, and the atoms were relaxed in the fixed cell. Each of two unlike sites was calculated.", "The remaining notes are on the crystal's structure and ground state.", "r²SCAN can give a metal moments that are too large, or that the real one lacks, and can choose the wrong order."], "caution": "The crystal's structure or ground state is in some doubt; see the notes after the results.", "structure": {"cell": {"a": 2.992}, "sites": [["Fe", "1a", 0, 0, 0], ["Rh", "1b", 0.5, 0.5, 0.5]], "relaxed_in": "r²SCAN", "starting_structure": "a measured one from the Crystallography Open Database"}, "values": {"replaces": "Fe", "heat_of_solution_from_its_element_eV": -2.32, "chemical_potential_of_the_replaced_atom_for_that_heat_from_its_element_eV": -0.46, "heat_of_solution_at_saturation_eV": 0.09, "change_of_volume_Å3_per_solute_atom": -0.6}, "ground_state": {"method": "r²SCAN", "program": "dft", "energy_above_hull_meV_per_atom": 0, "magnetic_order": "ferromagnetic"}, "notes_on_the_results": {"notes": ["Its heat of solution on Fe is −2.32 eV, counted from fcc Al (space group Fm-3m), so dissolving it gives off heat. That is for the growth of the host that favours the solute most, with a chemical potential, counted from the element at 0 K, of −0.46 eV for Fe, in equilibrium with solid FeRh₇ from Alexandria. The heat would be 0.24 eV on Rh, in the growth that favours each. So those differences needn't be site preferences. The Al prefers the site of Fe to that of Rh by 2.87 eV where the host is grown poorest in Fe, and the site of Fe to that of Rh by 2.26 eV where it is poorest in Rh. At saturation the heat on Fe is 0.09 eV, with chemical potentials, counted from the elements at 0 K, of −2.10 eV for Al and −0.16 eV for Fe, in equilibrium with solid Rh₂FeAl from the Materials Project. The higher the heat at saturation, the less dissolves.", "With the Al on Fe, relaxing moves the nearest atoms: 8 Rh by under 0.01 Å; 6 Fe by under 0.01 Å. The Al stays on the site, and as nearest neighbours has 8 Rh at 2.59 Å and 6 Fe at 2.99 Å. By the cell's stress and the host's bulk modulus, each atom of Al would shrink the crystal by 0.6 Å³, or 4% of a mean atom's volume. The Al has next to no moment. It changes the crystal's net moment by −4.46 μB.", "On Rh the Al would change the volume by −1.3 Å³, has a moment of 0.13 μB against the host's, and has 8 Fe at 2.62 Å and 6 Rh at 2.95 Å.", "No site between the atoms was calculated. Each cell was relaxed again after the Al had been pushed 0.3 Å off its place, so that no symmetry could hold it. That gained no more than 0.02 eV. A lower form may still have been missed. Zero-point motion and the entropy of vibrations are left out.", "The remaining notes are on the crystal's structure and ground state.", "The ground state leaves out spin–orbit coupling, which is strong on Rh, and can change or remove the moments, and with them the order and any gap."]}, "run_times": {"this_property": ["Choice of a supercell: 3 s on 16 vCPUs (AMD EPYC).", "r²SCAN single point, 3 runs (2 atoms, 6,912 k-points, spin-polarised): 6 to 14 s each on 4 vCPUs (Intel Xeon), summing to 29 s.", "r²SCAN single point, 2 runs (64 atoms, 6×6×6 k-mesh, spin-polarised): 71 s to 2.0 min each on 16 vCPUs.", "r²SCAN relaxation in a fixed cell, 6 runs (64 atoms, 3×3×3 k-mesh, spin-polarised): from 26 s (2 steps) to 9.2 min (5 steps) on 16 vCPUs (Intel Xeon), summing to 16 min.", "Together these used 5.3 vCPU-hours.", "Its runs, timed or not, include those on the perfect crystal, but not any shared ones behind its elements' energies and its competing phases."]}}